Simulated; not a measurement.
{"film": "NiSi", "face": "NiSi(010)", "precursor": "Ni(acac)2", "co_reactants": ["SiH2Cl2"], "abbreviations": {"Hacac": "acetylacetone (enol), C5H8O2", "acac": "acetylacetonate, C5H7O2"}, "about": "A calculated cycle of thermal atomic layer deposition (ALD), in growth on one face of the film itself, so it says nothing of nucleation on another material. Its values are calculated, and use a measurement only where they say so. The precursor and the process may never have been tried, and volatility wasn't calculated. * marks an adsorbed species, (g) a gas and (s) a solid. Formulas show which atoms are joined, and no multiple bonds.", "caveat": "In rev-vdW-DF2's tests of this slab with Cl, CO and an adatom, a finer k-mesh than the energies' moved an energy of adsorption by up to 0.01 eV (0.9%), a wider cell (where the site was the same) by 0.05 eV (3.9%), and more held layers by 0.03 eV (2.3%), where the percentages are of those energies' mean size. Large adsorbates in the wide cell also shift the top atoms sideways, by up to 0.5 Å, which those tests don't cover. ", "series": ["Thermal ALD on NiSi(010) with SiH2Cl2, in which the metal's precursor changes", "Thermal ALD on NiSi(010) from Ni(acac)2, in which the co-reactant changes", "Thermal ALD from Ni(acac)2 and SiH2Cl2, in which the film or its face changes"], "conditions": "Ni(acac)2 at 10 Pa for 2 s, then SiH2Cl2 at 100 Pa for 10 s, each followed by 5 s in vacuum.", "method": {"slab": "The slab was cut from the crystal at rev-vdW-DF2's lattice (a = 5.156, b = 3.364, c = 5.600 Å), and is 6.7 Å thick, with its lowest 40% of atoms held and Ni and Si outermost. In rev-vdW-DF2 its surface energy is 16% above that of the lowest face that was tried, (111), at chemical potentials midway between those of the film's equilibria with its two neighbouring solids.", "dft": "Plane-wave PAW DFT in our DFT code. Each adsorbed fragment and each step was calculated alone on a slab about 11 to 14 Å wide. Learned potentials proposed poses and paths, and rev-vdW-DF2 gave the structures and the adsorbates' harmonic vibrations. r²SCAN+rVV10, optB88-vdW and RPBE are single points on those. optB88-vdW is close kin to rev-vdW-DF2, so their agreement shows little. RPBE has no dispersion, and can leave a molecule unbound on those structures, which acts as a false barrier to its landing, so its kinetics means little for bulky precursors.", "network": "The steps were listed by rule: the loss of each ligand, the scissions of small fragments, chosen transfers of H and of ligands, and the ways to volatile products. A step outside that list may be faster. A metal complex or silane that any of our cycles doses is taken only in the pose in which it lands, even where a step makes it on the face. Some have a form that is lower by 0.2 to about 2 eV, so such a step can be far too slow. A larger ligand breaks down only by the one or two routes that a rough search with the learned potential PET-MAD found easiest, and takes H in one order. That choice matters: for one Ru precursor, adding other cycles' carbon fragments cut the growth 7 to 600 times, and the precursor's own deposition thousands of times.", "rates": "Harmonic transition-state theory, on the adsorbates' own modes less a saddle's lowest, with those under 50 cm⁻¹ raised to that, and ideal gases with their full entropy. There's no tunnelling, and equivalent paths count once. Diffusion and a molecule's landing in its adsorbed state are assumed to have no barrier. An atom joins or leaves a solid, with no barrier, as a bare adatom. On a flat face a lone one usually lies well above the solid, so the last ligand may leave more easily at a real step or island. A metal atom can also do so with one of the face's O, as at a kink, and in a further run with one halogen. Either can give etching, which may or may not be real. Where DFT's layers of a compound film's own elements, or of Al or Zn, gather into islands, atoms also pass straight between those and the solids, which can speed etching as well as growth, though a step's values are a lone adatom's. Other atoms first have to leave theirs.", "simulation": "Our own mean-field rate equations, with 15 sites a nm² and nothing fitted to measurements, ran from the clean face for up to 100 cycles. Residues can go on building up for thousands, so even a growth that isn't marked as still changing may later fall, or stop. By-products never return, one with a metal, Si or B but no C or H leaves no faster than its vapour pressure in that functional allows (where it isn't also a reactant, and the calculated solids and 100 Pa of O2 can make it up; RPBE's is often many powers of ten above the others', and can give false etching), and the face keeps its structure. In a cycle, residues stay on top and block the face, and a solid that their chemical potentials favour is only noted. The precursor was also run by itself, on the steps that all its cycles on this face share, and once more with its metal's carbides, nitrides, oxides and phosphides free to grow and one atomic layer of the film within reach. Any carbon of its own can also become graphite, with no barrier, in a third such run, and in no other. In those three its own O, and its N except on a nitride, are crowded as its other fragments are. No other solid has a surface of its own, so the model can miss the growth of an oxide that ends a real window. The cycles ended sooner only where they repeated exactly, or were very slow to integrate. Any others are marked as still changing if their deposit varied by over 5% plus 0.005 atoms a nm² in the last 30, unless they swing. A swing's mean can depend on the time steps. The metal and each calculated compound of the film's two elements can grow, with no barrier to nucleation or to mixing, though a bare metal atom reaches a compound only through its pure solid, and one atomic layer of the earlier film can react in each cycle, or in the whole of a reactant's run by itself. Many windows rest on that depth. Si or B that nothing takes up stays adsorbed, so its dose limits itself by assumption. Bare foreign adatoms that are under 1e-20 a site name no solid, unless the face also holds islands of them, or bare carbon chains.", "crowding": "A fragment's binding weakens as in DFT's layers of it, or of one with the same two or more atoms other than H, and steeply beyond the densest, which a small cell can make too sharp for a large ligand. Any other, and NH3, is raised by the layer's spreading pressure times its van der Waals footprint, and if it's volatile by at most its binding. Any attraction in DFT's layers is left out, unless single atoms gather into islands. A gas with a calculated vapour pressure counts as volatile above 1e-4 Pa, a sharp switch that can itself start or stop the growth. Only this cycle's own layers lend their curves, so another cycle on this face may crowd the same fragment differently. A molecule that may lie on top of the layer takes almost no room, so one that evaporates slowly can pile up past a layer. A metal complex's saddle is raised as its reactants are, and any other by the mean of its two sides. There are no hydrogen bonds between unlike species, so NH3 and H2O are hindered too much. In 5678 of our rev-vdW-DF2 calculations of a fragment or a saddle in a layer of another, made after this rule was chosen, the mean rise was 0.52 eV, and 0.80 eV by this rule, whose mean error was 0.50 eV (77% of the rises' mean size). 40% of those layers were of O, CO, Cl or F, and 75% on pure metals. A full layer can jam, since a step's products need their whole size in it, which can give a false lack of growth. Growth can be very sensitive to those sizes: making one residue 7% smaller cut one cycle's a hundredfold, and giving fragments that differ only in H their own sizes, in place of one, moved some onsets by over 200 K, in several functionals alike. The model also assumes that H crowds only H, that bare metal atoms crowd only each other, that a co-reactant's own O, N, halogen, Si, B, Al or Zn species crowd only each other (but for O beside a halide or oxide precursor), and that all the rest crowd each other. In DFT's layers those groups do crowd each other. The assumption stands in for a real layer's defects and for reactions on top of it, so the groups' amounts can add up to more than a real face holds. One further run has a single group. Where a layer was calculated in two cells, and its lone fragment binds more strongly in the wider one than in the narrower, that gain is left out, as is any smaller repulsion."}, "checks_against_measurements": ["This model missed our pass mark against published processes (70% of each outcome right, and temperatures within 50 K, better than guessing their median and 75% in order). So did an earlier version, whose cases guided its changes. It ran at its own doses, on flat faces, and is fitted to no case, but wasn't built blind to any. Growth counted, self-limited or not, at any temperature that the paper tried, unless one foreign solid stayed favoured. The figures are rev-vdW-DF2's. Its new cases are too few for a pass. Of 6 processes that grew the metal, it grew it in 3, but all of those are just old cases with one more dose. In 6 that grew an oxide or a nitride, it grew no metal, but nothing else either. For 7 precursors, its temperatures of decomposition were a mean 219 K from the published ones (42% of the absolute temperature; +162 K with its sign), or 120 K (23%; +40 K) if their carbon can become graphite, against 85 K for guessing their median. Many of the published ones are only upper bounds, and one is disputed. On the old cases, which are no test of the changes, it grew the metal in 19 of the 24 that did (RPBE in 4, and rev-vdW-DF2 in 2 if every adsorbate crowds every other), and wrongly in 3 of the 11 that didn't. It was off by 78 K (16%; +58 K) in 18 lowest reported temperatures of growth, against 47 K for guessing, and by 267 K (50%; +255 K) in 8 of decomposition, or 126 K (24%; +37 K) with graphite, against 86 K. Temperatures outside 50 to 650 °C count as those ends, and without graphite 9 of the 15 precursors didn't decompose below 650 °C. Most of the processes that grew the metal burn the ligands of Ru, Rh or Ir, and none confirms the model's growth from a chloride, or of a silicide or an aluminide.", "The model also missed our pass mark on published processes for Co, Cu, Ni, Pt, W and four nitrides, with no silicide or aluminide among them. They were listed beforehand, but the model was then changed after runs on closely related cycles, and a few weren't calculated. In rev-vdW-DF2 it grew the metal in 13 of 15 that did (7 if every adsorbate crowds every other, and 4 in RPBE), though two of those were only a Cu precursor's own decomposition. The count stayed at 13 until more of nitrogen's steps were added, which made it 14, but that came after these results had been seen, so the gain is no test. It grew the metal in just 2 of 12 more that had been set aside as poorer tests. It grew a conducting nitride in 2 of 10 that did, and only from 450 °C. Of 28 that gave an oxide, another nitride or nothing, it wrongly grew the conductor in 11 (4 with that crowding), and nothing in 14. With O₂ or O₃ as the only co-reactant, all 12 processes of Co, Cu, Ni and W really gave oxides, but it gave the metal in 7. It was off by a mean 122 K (23% of the absolute temperature; +89 K with its sign) in 11 lowest reported temperatures of growth, most of all on the nitrides, against 79 K for guessing their median. In 11 temperatures of decomposition, many only bounds and none on Cu or Ni, it was off by 264 K (51%; +264 K), or 135 K (26%; +84 K) with graphite, against 66 K. Those figures count as 650 °C the 2 that didn't grow below that, and the 7 that didn't decompose (1 with graphite).", "Against the tabulated enthalpies of 26 whole reactions of 12 precursors (halides, carbonyls and RuO₄), for each molecule of precursor, the mean absolute error was 1.57 eV (47% of the mean size) in rev-vdW-DF2, 1.59 (47%) in r²SCAN+rVV10, 1.94 (57%) in optB88-vdW and 1.76 (52%) in RPBE. Every one was too far uphill in every method, so the methods' spread doesn't show this error. VASP repeated three of them in all but RPBE, and was a further 0.05 to 0.36 eV uphill (2% to 13% of the error). In rev-vdW-DF2, 93 differences between them of over 0.3 eV (5.1 on average) were 15% off, and 95% had the right sign. So rev-vdW-DF2 missed our pass mark (0.5 eV and 15%). For 3 that burn two precursors' ligands, the mean absolute error was 5.53 eV (8.9% of the mean size) in rev-vdW-DF2, 4.46 (7.1%) in r²SCAN+rVV10, 5.67 (9.1%) in optB88-vdW and 4.88 (7.8%) in RPBE. So rev-vdW-DF2 missed our pass mark (the same).", "Against 15 barriers of small molecules on Ru, Rh, Ir and NiAl, derived from measurements (three are those of functionals that match molecular beams, one of them RPBE), the mean absolute error was 0.41 eV (46% of the mean size) in rev-vdW-DF2, 0.50 (55%) in r²SCAN+rVV10, 0.35 (39%) in optB88-vdW and 0.16 (18%) in RPBE. On average rev-vdW-DF2 put the 7 from the gas 0.56 eV (77%) too low, the 5 splittings on the surface 0.29 eV (31%) too low and the 3 recombinations 0.28 eV (22%) too high. In rev-vdW-DF2, 29 differences between them of over 0.2 eV (0.87 on average) were 58% off, and 86% had the right sign. So rev-vdW-DF2 missed our pass mark (0.2 eV and 25%, with differences under 50% off and 85% right in sign). RPBE met it. Trends between faces are barely tested. No measured case had a halogen, a precursor or a large ligand, or was on Mo or a silicide.", "Against 9 binding energies of H, O and small molecules on Ru, Rh and Ir, derived from measurements, the mean absolute error was 0.33 eV (29% of the mean size) in rev-vdW-DF2, 0.49 (43%) in r²SCAN+rVV10, 0.33 (29%) in optB88-vdW and 0.29 (25%) in RPBE. In rev-vdW-DF2, all of them were too strong. RPBE's error is mostly that of NH₃ and two alkanes, which it binds too weakly or not at all. In rev-vdW-DF2, 7 differences between them of over 0.2 eV (0.61 on average) were 25% off, and 100% had the right sign. So rev-vdW-DF2 missed our pass mark (0.2 eV and 25%, with differences under 50% off and 85% right in sign). Trends between faces are barely tested. No measured case had a halogen, a precursor or a large ligand, or was on Mo or a compound."], "this_network": {"fragments": 83, "steps": {"with a saddle": 112, "with no saddle on their lowest proposed path": 3, "with an estimated top": 5, "dropped, since a fragment of theirs falls apart by itself": 1}, "layers": 17}, "how_steps_are_given": "Each functional's list is the reaction energy and the barrier (electronic, in eV), and log10 of the rate constant per second at 200, 300 and 400 °C. All are for the bare face, and count from reactants that lie apart, so crowding changes them. A rate is the constant times each reactant's coverage, and a landing's is for one site at its dose's pressure. The bonds and the prefactor are rev-vdW-DF2's, and the prefactor goes with the electronic barrier at 300 °C. The lists of fastest steps rank only scissions, chosen transfers and desorption, and not additions or most other reverse steps, which may be faster.", "cycle": {"simulation": "rev-vdW-DF2's at 400 °C", "outcome": "no growth of NiSi, with solid SiO2 favoured", "route": "A closed route for one unit of film, which doesn't run at any useful rate. It's pieced together from the commonest steps in any of that simulation's cycles, with a preference for taking up a co-reactant and for ordinary by-products.", "net": {"reaction": "Ni(acac)2(g) + 2 SiH2Cl2(g) → NiSi(s) + 2 Hacac(g) + SiCl2(g) + 2 HCl(g)", "electronic energy, and free energy at 200, 300 and 400 °C with each gas at 1 bar, in eV": {"rev-vdW-DF2": [1.22, -0.26, -0.56, -0.86], "r²SCAN+rVV10": [1.9, 0.42, 0.12, -0.18], "optB88-vdW": [1.67, 0.19, -0.11, -0.41], "RPBE": [1.21, -0.28, -0.58, -0.88]}, "agreement": "The functionals disagree on the sign at 300 °C, where they differ by up to 0.70 eV, or 204% of its mean size.", "by_other_methods": {"about": "Enthalpy at 298 K, partly from measurement. The gases and the solid's free atoms are in each method, in Gaussians, with rev-vdW-DF2's vibrations. The atoms condense by their elements' measured enthalpies of sublimation (CRC Handbook, 2000), and a compound forms from its elements in rev-vdW-DF2. It has no spin–orbit coupling, whose lowering of a heavy atom would put deposition further downhill. No rate or simulation uses it. Against the tabulated enthalpies of 12 reductions of gaseous halides and oxides by H₂, the mean absolute error was 0.46 eV (20% of the mean size) in ωB97M-V, 0.55 (23%) in ωB97M(2) and 0.35 (15%) in CCSD(T). So ωB97M-V missed our pass mark (0.5 eV and 15%). On the 26 reactions by which the slabs' methods were checked, the mean absolute error was 0.72 eV (21% of the mean size) in ωB97M-V, 0.85 (25%) in ωB97M(2) and 0.32 (9.4%) in CCSD(T). On the 3 that burn ligands, the mean absolute error was 1.68 eV (2.7% of the mean size) in ωB97M-V, 1.68 (2.7%) in ωB97M(2) and 0.32 (2.1%) in CCSD(T) (on the 1 that gave a value). No scored case had Rh or Ir. The double hybrid ωB97M(2) can break down on Ni and Co complexes: it gives 4.0 eV for Ni(CO)4 → Ni + 4 CO, over twice CCSD(T)'s 1.9. No scored case had Co.", "enthalpy_at_25_°C_eV": {"CCSD(T)": 1.69, "ωB97M-V": 1.26, "ωB97M(2)": 1.98}}}, "doses": [{"dose": "Ni(acac)2", "sum": "Ni(acac)2(g) + 3 Si* → NiSi(s) + 2 SiOC(CH3)(CHC(CH3)(O))*", "steps": [{"step": "Ni(acac)2(g) → Ni(acac)2*", "rev-vdW-DF2": [-3.76, 0.0, 3.7, 3.7, 3.6], "r²SCAN+rVV10": [-4.14, 0.0, 3.7, 3.7, 3.6], "optB88-vdW": [-3.74, 0.0, 3.7, 3.7, 3.6], "RPBE": [-1.7, 0.0, 3.7, 3.7, 3.6]}, {"step": "Ni(acac)2* → Ni(acac)* + acac*", "note": "Its top isn't a converged saddle, but is held where a learned potential's was.", "rev-vdW-DF2": [-1.42, 0.16, 10.4, 10.7, 10.9], "r²SCAN+rVV10": [-1.78, 0.14, 10.6, 10.9, 11.1], "optB88-vdW": [-1.31, 0.14, 10.6, 10.9, 11.1], "RPBE": [8.6, 9.2, 9.7], "log10_prefactor": 12.2}, {"step": "Ni(acac)* → Ni* + acac*", "note": "Its lowest proposed path had no saddle. Any further barrier is the height of a pose on that path over the lowest one.", "rev-vdW-DF2": [-1.33, 0.68, 6.9, 8.2, 9.2], "r²SCAN+rVV10": [-1.51, 0.69, 6.8, 8.2, 9.1], "optB88-vdW": [-1.33, 0.67, 6.9, 8.3, 9.2], "RPBE": [-1.31, 0.57, 8.0, 9.2, 10.0], "log10_prefactor": 14.2}, {"step": "Ni* → Ni(s)"}, {"step": "Ni(s) + Si* → NiSi(s)"}, {"step": "SiClOC(CH3)(CHC(CH3)(O))* → SiOC(CH3)(CHC(CH3)(O))* + Cl*", "times": "2", "rev-vdW-DF2": [0.29, 0.75, 5.3, 6.7, 7.7], "r²SCAN+rVV10": [0.31, 0.75, 5.3, 6.7, 7.7], "optB88-vdW": [0.21, 0.69, 5.9, 7.2, 8.1], "RPBE": [0.01, 0.7, 5.8, 7.1, 8.0], "bonds_at_the_saddle": "Si–Cl 2.53 Å", "log10_prefactor": 13.3}, {"step": "Cl* + Si* → SiCl*", "times": "2", "rev-vdW-DF2": [-0.02, 7.5, 8.4, 9.0], "r²SCAN+rVV10": [0.08, 0.62, 5.8, 7.0, 7.8], "optB88-vdW": [-0.05, 0.42, 7.9, 8.7, 9.3], "RPBE": [0.45, 7.6, 8.5, 9.1], "bonds_at_the_saddle": "Si–Cl 2.17 Å", "log10_prefactor": 12.4}, {"step": "acac* + SiCl* → SiClOC(CH3)(CHC(CH3)(O))*", "times": "2", "rev-vdW-DF2": [0.24, 0.64, 6.0, 7.2, 8.1], "r²SCAN+rVV10": [0.31, 0.78, 4.6, 6.0, 7.1], "optB88-vdW": [0.24, 0.55, 7.0, 8.1, 8.8], "RPBE": [0.7, 5.5, 6.8, 7.7], "bonds_at_the_saddle": "O–Si 2.27 Å", "log10_prefactor": 12.9}]}, {"dose": "SiH2Cl2", "sum": "2 SiOC(CH3)(CHC(CH3)(O))* + 2 SiH2Cl2(g) → 2 Hacac(g) + SiCl2(g) + 2 HCl(g) + 3 Si*", "steps": [{"step": "SiH2Cl2(g) → SiH2Cl2*", "times": "2", "rev-vdW-DF2": [0.0, 4.9, 4.9, 4.8], "r²SCAN+rVV10": [-1.8, 0.0, 4.9, 4.9, 4.8], "optB88-vdW": [-1.43, 0.0, 4.9, 4.9, 4.8], "RPBE": [-0.38, 0.0, 4.7, 4.1, 3.8]}, {"step": "SiH2Cl2* → SiH2Cl* + Cl*", "times": "2", "rev-vdW-DF2": [-0.03, 10.8, 11.2, 11.5], "r²SCAN+rVV10": [0.0, 0.22, 10.3, 10.8, 11.1], "optB88-vdW": [-0.05, 0.07, 11.9, 12.1, 12.2], "RPBE": [-0.28, 0.01, 12.5, 12.6, 12.6], "bonds_at_the_saddle": "Si–Cl 3.12 Å", "log10_prefactor": 12.7}, {"step": "SiH2Cl* → SiHCl* + H*", "times": "2", "rev-vdW-DF2": [-0.67, 0.26, 10.9, 11.3, 11.6], "r²SCAN+rVV10": [-0.91, 0.26, 10.9, 11.3, 11.6], "optB88-vdW": [-0.63, 0.29, 10.6, 11.1, 11.4], "RPBE": [-0.68, 0.31, 10.4, 10.9, 11.3], "bonds_at_the_saddle": "Si–H 2.59 Å", "log10_prefactor": 13.6}, {"step": "SiHCl* → SiCl* + H*", "times": "2", "rev-vdW-DF2": [-0.3, 0.27, 10.1, 10.6, 10.9], "r²SCAN+rVV10": [-0.26, 0.41, 8.6, 9.3, 9.9], "optB88-vdW": [-0.29, 0.28, 10.0, 10.5, 10.9], "RPBE": [-0.29, 0.3, 9.8, 10.3, 10.7], "bonds_at_the_saddle": "Si–H 2.17 Å", "log10_prefactor": 13.0}, {"step": "SiOC(CH3)(CHC(CH3)(O))* + Cl* → SiClOC(CH3)(CHC(CH3)(O))*", "times": "2", "rev-vdW-DF2": [-0.29, 7.4, 8.3, 8.9], "r²SCAN+rVV10": [-0.31, 0.45, 7.5, 8.3, 8.9], "optB88-vdW": [-0.21, 0.48, 7.1, 8.0, 8.7], "RPBE": [-0.01, 0.69, 4.9, 6.2, 7.1], "bonds_at_the_saddle": "Si–Cl 2.53 Å", "log10_prefactor": 12.3}, {"step": "SiClOC(CH3)(CHC(CH3)(O))* → acac* + SiCl*", "times": "2", "rev-vdW-DF2": [-0.24, 0.41, 9.1, 9.9, 10.4], "r²SCAN+rVV10": [-0.31, 8.5, 9.4, 10.0], "optB88-vdW": [-0.24, 0.31, 10.2, 10.8, 11.2], "RPBE": [0.23, 10.9, 11.4, 11.7], "bonds_at_the_saddle": "O–Si 2.27 Å", "log10_prefactor": 13.5}, {"step": "acac* + H* → Hacac*", "times": "2", "rev-vdW-DF2": [0.96, 1.28, 0.4, 2.7, 4.3], "r²SCAN+rVV10": [-1.9, 0.7, 2.6], "optB88-vdW": [1.02, 1.34, -0.3, 2.1, 3.8], "RPBE": [1.01, 1.38, -0.7, 1.8, 3.5], "bonds_at_the_saddle": "O–H 1.42 Å", "log10_prefactor": 13.9}, {"step": "Hacac* → Hacac(g)", "times": "2", "rev-vdW-DF2": [2.26, 2.26, -3.8, 0.3, 3.2], "r²SCAN+rVV10": [2.78, 2.78, -9.4, -4.3, -0.7], "optB88-vdW": [2.26, 2.26, -3.8, 0.3, 3.2], "RPBE": [0.52, 0.52, 13.0, 13.1, 13.1], "log10_prefactor": 20.2}, {"step": "SiCl* + H* → HCl* + Si*", "times": "2", "note": "Its top isn't a converged saddle, but is held where a learned potential's was.", "rev-vdW-DF2": [1.57, 1.57, -2.2, 0.8, 2.8], "r²SCAN+rVV10": [1.74, 1.74, -4.0, -0.7, 1.6], "optB88-vdW": [1.63, 1.63, -2.9, 0.1, 2.1], "RPBE": [1.62, 1.62, -3.4, -0.5, 1.6], "log10_prefactor": 14.6}, {"step": "SiCl* → Cl* + Si*", "rev-vdW-DF2": [0.02, 0.48, 7.3, 8.2, 8.8], "r²SCAN+rVV10": [-0.08, 0.54, 6.7, 7.7, 8.4], "optB88-vdW": [0.05, 0.48, 7.3, 8.2, 8.8], "RPBE": [0.63, 5.7, 6.9, 7.7], "bonds_at_the_saddle": "Si–Cl 2.17 Å", "log10_prefactor": 12.4}, {"step": "SiCl* + Cl* → SiCl2*", "rev-vdW-DF2": [0.75, 4.2, 5.6, 6.6], "r²SCAN+rVV10": [0.32, 0.84, 3.2, 4.8, 5.9], "optB88-vdW": [0.3, 0.71, 4.6, 6.0, 6.9], "RPBE": [0.4, 0.84, 3.3, 4.9, 5.9], "bonds_at_the_saddle": "Si–Cl 2.30 Å", "log10_prefactor": 12.2}, {"step": "SiCl2* → SiCl2(g)", "rev-vdW-DF2": [2.65, 2.65, -10.0, -5.3, -2.0], "r²SCAN+rVV10": [3.19, 3.19, -15.8, -10.1, -6.1], "optB88-vdW": [2.61, 2.61, -9.6, -4.9, -1.7], "RPBE": [1.91, 1.91, -2.1, 1.2, 3.5], "log10_prefactor": 18.0}, {"step": "HCl* → HCl(g)", "times": "2", "rev-vdW-DF2": [0.23, 0.23, 11.7, 12.0, 12.2], "r²SCAN+rVV10": [0.28, 0.28, 11.2, 11.6, 11.8], "optB88-vdW": [0.26, 0.26, 11.5, 11.8, 12.1], "RPBE": [-0.13, 0.0, 13.0, 13.1, 13.1], "log10_prefactor": 14.1}]}]}, "competing_reactions": {"fastest_steps_of_each_reactant_and_ligand": {"Ni(acac)2*": [{"step": "Ni(acac)2* → Ni(acac)* + acac*", "values": "as above"}, {"step": "Ni(acac)2* → Ni(CH3C(O)CHC(CH2)O)(acac)* + H*", "rev-vdW-DF2": [-0.51, 3.6, 5.3, 6.6], "r²SCAN+rVV10": [-0.7, 1.11, 3.1, 4.9, 6.2], "optB88-vdW": [-0.53, 1.02, 4.0, 5.7, 6.9], "RPBE": [-0.53, 1.03, 3.9, 5.6, 6.8], "bonds_at_the_saddle": "C–H 1.53 Å", "log10_prefactor": 14.6}, {"step": "Ni(acac)2* + H* → Ni(acac)* + Hacac*", "note": "Its top isn't a converged saddle, but is held where a learned potential's was.", "rev-vdW-DF2": [1.3, 3.3, 4.6], "r²SCAN+rVV10": [-0.65, 1.32, -0.7, 1.6, 3.2], "optB88-vdW": [-0.29, 1.22, 0.3, 2.5, 4.0], "RPBE": [0.55, 1.0, 3.0, 4.4], "log10_prefactor": 13.2}, {"step": "Ni(acac)2* → Ni(acac)2(g)", "rev-vdW-DF2": [3.76, 3.76, -20.8, -13.8, -9.0], "r²SCAN+rVV10": [4.14, 4.14, -24.8, -17.1, -11.8], "optB88-vdW": [3.74, 3.74, -20.6, -13.6, -8.8], "RPBE": [1.7, 1.7, 1.2, 4.3, 6.5], "log10_prefactor": 19.2}], "SiH2Cl2*": [{"step": "SiH2Cl2* → SiH2Cl* + Cl*", "values": "as above"}, {"step": "SiH2Cl2* → SiHCl2* + H*", "rev-vdW-DF2": [-0.05, 7.4, 8.2, 8.9], "r²SCAN+rVV10": [-0.09, 0.51, 6.9, 7.9, 8.5], "optB88-vdW": [-0.07, 0.43, 7.7, 8.5, 9.1], "RPBE": [-0.05, 0.4, 8.1, 8.8, 9.4], "bonds_at_the_saddle": "Si–H 2.03 Å", "log10_prefactor": 12.4}, {"step": "SiH2Cl2* → SiH2Cl2(g)", "rev-vdW-DF2": [1.3, 4.0, 5.8], "r²SCAN+rVV10": [1.8, 1.8, -1.8, 1.4, 3.6], "optB88-vdW": [1.43, 1.43, 2.0, 4.6, 6.3], "RPBE": [0.38, 0.38, 13.0, 13.1, 13.1], "log10_prefactor": 17.2}], "acac*": [{"step": "acac* → CH3C(O)CHC(CH2)O* + H*", "rev-vdW-DF2": [0.0, 1.08, 2.6, 4.3, 5.6], "r²SCAN+rVV10": [-0.13, 1.7, 3.6, 5.0], "optB88-vdW": [0.02, 1.17, 1.7, 3.6, 5.0], "RPBE": [0.07, 1.28, 0.4, 2.6, 4.1], "bonds_at_the_saddle": "C–H 1.65 Å", "log10_prefactor": 13.9}]}, "the_precursor_alone": {"about": "One dose and purge of the precursor on the clean face at 400 °C, in rev-vdW-DF2's simulation.", "gases_given_off_less_taken_up_per_nm2": {"H2(g)": 4.1, "Ni(acac)2(g)": -2.7, "C2H2(g)": 1.4, "CH2CCHCCH(g)": 0.88, "CH2CHCHCCH2(g)": 0.78}, "left_on_each_nm2": {"O*": 6.7, "SiOC(CH3)(CHC(CH3)(O))*": 1.9, "CH2CCHCCH*": 0.9, "Si*": 0.58, "Ni*": 0.58, "CH2CCHC*": 0.18}, "doubt": "For its gases to leave at 400 °C, the model's crowding has to weaken their binding: CH2CCHCCH's by at least 1.5 eV. On a real face they may stay, or react in another way.", "one_of_its_routes": "5 NiSi(s) + Ni(acac)2(g) → 3 Ni2Si(s) + 2 SiOC(CH3)(CHC(CH3)(O))*", "steps": [{"step": "Ni(acac)2(g) → Ni(acac)2*", "values": "as above"}, {"step": "Ni(acac)2* → Ni(acac)* + acac*", "values": "as above"}, {"step": "Ni(acac)* → Ni* + acac*", "values": "as above"}, {"step": "Ni* → Ni(s)", "values": "as above"}, {"step": "SiHOC(CH3)(CHC(CH3)(O))* → SiOC(CH3)(CHC(CH3)(O))* + H*", "times": "2", "rev-vdW-DF2": [-0.24, 0.38, 9.6, 10.3, 10.8], "r²SCAN+rVV10": [-0.28, 0.51, 8.3, 9.2, 9.8], "optB88-vdW": [-0.22, 0.44, 9.0, 9.8, 10.3], "RPBE": [-0.41, 0.23, 11.3, 11.7, 11.9], "bonds_at_the_saddle": "Si–H 2.48 Å", "log10_prefactor": 13.7}, {"step": "acac* + SiH* → SiHOC(CH3)(CHC(CH3)(O))*", "times": "2", "rev-vdW-DF2": [0.66, 0.71, 5.4, 6.7, 7.7], "r²SCAN+rVV10": [0.78, 0.86, 3.9, 5.5, 6.6], "optB88-vdW": [0.57, 0.63, 6.3, 7.4, 8.3], "RPBE": [0.67, 0.74, 5.1, 6.5, 7.5], "bonds_at_the_saddle": "O–Si 2.32 Å", "log10_prefactor": 13.0}, {"step": "2 NiSi(s) → Ni2Si(s) + Si*", "times": "3"}, {"step": "Ni(s) + Si* → NiSi(s)", "values": "as above"}, {"step": "Si* + H* → SiH*", "times": "2", "rev-vdW-DF2": [0.1, 0.22, 10.6, 11.0, 11.2], "r²SCAN+rVV10": [0.2, 0.3, 9.8, 10.3, 10.7], "optB88-vdW": [0.05, 0.21, 10.7, 11.1, 11.3], "RPBE": [0.04, 0.26, 10.2, 10.6, 10.9], "bonds_at_the_saddle": "Si–H 1.96 Å", "log10_prefactor": 12.9}]}, "by_thermodynamics": {"about": "Each reactant's most favourable overall reaction by itself or with the film, whatever its rate, among the calculated solids and this network's gases, by rev-vdW-DF2's free energy at 300 °C.", "Ni(acac)2": {"reaction": "25 NiSi(s) + Ni(acac)2(g) → 13 Ni2Si(s) + 2 SiO2(s) + 10 SiC(s) + 7 H2(g)", "electronic energy, and free energy at 200, 300 and 400 °C with each gas at 1 bar, in eV": {"rev-vdW-DF2": [-10.33, -14.33, -14.87, -15.39], "r²SCAN+rVV10": [-12.26, -16.26, -16.8, -17.32], "optB88-vdW": [-11.49, -15.49, -16.03, -16.55], "RPBE": [-6.59, -10.59, -11.13, -11.65]}, "agreement": "The functionals agree on the sign at 300 °C, where they differ by up to 5.67 eV, or 39% of its mean size."}, "SiH2Cl2": {"reaction": "1/2 NiSi(s) + SiH2Cl2(g) → 1/2 NiSi2(s) + 1/2 SiCl4(g) + H2(g)", "electronic energy, and free energy at 200, 300 and 400 °C with each gas at 1 bar, in eV": {"rev-vdW-DF2": [-0.1, -0.29, -0.32, -0.35], "r²SCAN+rVV10": [-0.14, -0.33, -0.36, -0.39], "optB88-vdW": [-0.02, -0.21, -0.24, -0.28], "RPBE": [0.04, -0.15, -0.18, -0.21]}, "agreement": "The functionals agree on the sign at 300 °C, where they differ by up to 0.18 eV, or 65% of its mean size."}}, "decomposition_in_the_gas": {"method": "Single points in Gaussian bases in our DFT code, on PBE0-D3(BJ) structures, for the single steps that a search with the learned potential OrbMol-v2 found likeliest. Saddles have transition-state theory's rates, and bonds that break without one a ceiling, from rejoining at every collision. The rates are for 10 Pa of the vapour in 100 Pa of N2, and are forward ones alone, so less is lost where the products rejoin. Surfaces, chains and routes of several steps aren't counted, and can be far faster. Against 5 measured rates of silanes' and aluminium alkyls' eliminations at high pressure, the rates were off by a mean factor of 18.1 in ωB97M-V, 19.8 in PBE0-D3(BJ) and 86.0 in r²SCAN-D4. As free-energy barriers, in ωB97M-V, 8 differences between them of over 0.2 eV (0.68 on average) were 29% off, and 100% had the right sign. So ωB97M-V missed our pass mark (tenfold, with differences under 50% off and 85% right in sign). No transition metal's rate was checked, nor the slowing at low pressure. These rates aren't in the simulation.", "Ni(acac)2": {"fastest_at_400_°C": "Ni(acac)2 → Ni(acac)(CH3) + CH3C(O)CHCO", "doubts": ["Some of these results are doubtful; see the notes after them."], "log10 of a ceiling on the calculated channels' forward rate per second at 200, 300 and 400 °C": {"ωB97M-V": [-10.2, -6.0, -3.0], "PBE0-D3(BJ)": [-9.4, -5.3, -2.4], "r²SCAN-D4": [-10.0, -4.3, -0.3], "ωB97M(2)": [-12.4, -6.2, -1.9], "CCSD(T)": [-10.5, -4.7, -0.6]}, "notes_on_the_results": {"doubts": ["The fastest channel, Ni(acac)2 → Ni(acac)(CH3) + CH3C(O)CHCO, needs a change of spin, so its real rate may be lower by many powers of ten.", "ωB97M-V's barrier of Ni(acac)2 → Ni(acac)(CH3) + CH3C(O)CHCO is 31 kJ/mol above CCSD(T)'s 192 (both electronic), so the main value is unsure."]}}, "SiH2Cl2": {"fastest_at_400_°C": "SiH2Cl2 → SiHCl + HCl", "log10 of the calculated channels' forward rate per second at 200, 300 and 400 °C": {"ωB97M-V": [-18.9, -13.3, -9.4], "PBE0-D3(BJ)": [-17.4, -12.1, -8.4], "r²SCAN-D4": [-18.2, -12.7, -8.9], "ωB97M(2)": [-19.7, -14.0, -10.0], "CCSD(T)": [-19.3, -13.6, -9.7]}}}}, "simulated_growth": {"about": "Simulated every 25 °C. Growth is the metal's atoms a nm² in the last cycle, and counts from 0.15. It's unlimited, as in chemical vapour deposition, if it's over 30 or if a dose of the precursor by itself still deposits over a quarter as much after 200 to 1,900 s of it, on the shared steps, which lack any traps or routes that this cycle's add. That deposit may then still be changing, by tenfold or more. What one reactant deposits otherwise is named at about that share, and etching is a net loss of the metal. Such rates assume an endless supply of gas. Self-limited growth needn't be saturated, since the cycle may clear the residues that stop a reactant by itself. A window is where growth is self-limited, the metal's share of the deposit is within 9 at.% of the film's, the precursor doesn't go on depositing with its residues, and no foreign solid is named. One is named only if it's favoured at the end of every dose (in unlimited growth, of the precursor's), among the elements and the incomplete set of compounds, nearly all binary, that were calculated. The face also has to hold over one atom a nm² of each of its foreign elements, even if only in whole ligands, so a solid may be favoured within a window too. Of several, the one that gains most for each of its atoms is named, though another may be more stable. All four functionals put every checked deposition from a halide, a carbonyl or RuO4 too far uphill, by about half of its enthalpy's mean size, so a lack of growth, or etching, may be false even where they agree.", "doubt": "As the precursor lands, a ligand already lets go of much of its hold on the metal, so its binding includes that, and its first barriers aren't those of the whole molecule. Whether a search finds such a form is partly chance, and can make similar precursors' binding differ by over 2 eV. The precursor's carbon has no sink in the model's main runs, so any that stays shuts the face, and limits the growth by assumption. A lack of deposition by the precursor alone, or a window's upper end, is therefore no sign that it's stable. In the other limit, if its carbon can also become graphite with no barrier, which may be too easy, the precursor alone still stops up to 650 °C in rev-vdW-DF2. Other residues, or fragments that don't reach bare C, can still shut the face, so that is no sign of stability either. Near or below the simulated amounts of O*, DFT's layers rebuild the face or react, so their saturation is unsure, and a real face may go on reacting.", "rev-vdW-DF2": {"outcomes": {"50 to 650 °C": "no growth of NiSi, with solid SiO2 favoured"}, "°C": [100, 150, 200, 250, 300, 350, 400], "Ni in a cycle": [0, 0, 0, 0, 0, 0, 0], "Si in a cycle": [0, 0, 0.0091, 0, 0, 0, 0], "Ni from the precursor alone, with no sink for its carbon": [0, 0, 0, 0, 0, 0, 0], "Ni from the precursor alone, if its residues can form solids, and its carbon graphite, with no barrier": [0, 0, 0, 0, 0, 0, 0], "still_changing_in_the_last_cycle": "75 and 250 °C", "C left in broken ligands by its first dose": [23, 23, 23, 21, 21, 20], "at_400_°C_where_the_cycles_give_no_growth": {"left_on_each_nm2": {"Si*": 15, "O*": 10}}}, "r²SCAN+rVV10": {"outcomes": {"50 to 650 °C": "no growth of NiSi, with solid SiO2 favoured"}, "°C": [100, 150, 200, 250, 300, 350, 400], "Ni in a cycle": [0, 0, 0, 0, 0, 0, 0], "Si in a cycle": [0, 0.018, 0, 0, 0, 0, 0], "Ni from the precursor alone, with no sink for its carbon": [0, 0, 0, 0, 0, 0, 0.0095], "Ni from the precursor alone, if its residues can form solids, and its carbon graphite, with no barrier": [0, 0, 0, 0, 0, 0, 0], "still_changing_in_the_last_cycle": "100 °C", "C left in broken ligands by its first dose": [23, 23, 23, 22, 21, 20], "at_400_°C_where_the_cycles_give_no_growth": {"left_on_each_nm2": {"Si*": 15, "O*": 10}, "most_limiting_step": "The face is still slowly filling with O, of which the doses remove less than they bring."}}, "optB88-vdW": {"outcomes": {"50 to 650 °C": "no growth of NiSi, with solid SiO2 favoured"}, "°C": [100, 150, 200, 250, 300, 350, 400], "Ni in a cycle": [0, 0.013, 0, 0, 0, 0, 0], "Si in a cycle": [0, 0.014, 0.011, 0, 0, 0, 0], "Ni from the precursor alone, with no sink for its carbon": [0, 0, 0, 0, 0, 0, 0], "Ni from the precursor alone, if its residues can form solids, and its carbon graphite, with no barrier": [0, 0, 0, 0, 0, 0, 0], "still_changing_in_the_last_cycle": "150 °C", "C left in broken ligands by its first dose": [23, 23, 20, 20, 18, 11], "at_400_°C_where_the_cycles_give_no_growth": {"left_on_each_nm2": {"Si*": 14, "O*": 11}}}, "RPBE": {"outcomes": {"50 to 650 °C": "no growth of NiSi, with solid SiO2 favoured"}, "°C": [100, 150, 200, 250, 300, 350, 400], "Ni in a cycle": [0, 0.01, 0, 0, 0, 0, 0], "Si in a cycle": [0, 0.005, 0, 0.0053, 0.017, 0.0052], "Ni from the precursor alone, with no sink for its carbon": [0, 0.0073, 0, 0, 0, 0, 0], "Ni from the precursor alone, if its residues can form solids, and its carbon graphite, with no barrier": [0, 0.0073, 0, 0, 0, 0, 0], "still_changing_in_the_last_cycle": "300 to 325, 375 to 400 and 475 to 500 °C", "C left in broken ligands by its first dose": [12, 18, 0], "at_400_°C_where_the_cycles_give_no_growth": {"most_limiting_step": "None was confirmed. Making SiH2Cl2* → SiH2Cl* + Cl* ten times faster both ways raises the growth a few cycles later from 0.0018 to 0.0038, the most of 3 tried that pile up no residue, but that gain fades. Over the last 20 of 200 more cycles the mean growth is 0.00033 with that haste, and 0.00045 without. No other step was followed so long."}}, "rev-vdW-DF2, if every adsorbate crowds every other": {"50 to 650 °C": "no growth of NiSi, with solid SiO2 favoured"}, "rev-vdW-DF2, if a metal atom can join or leave the film with one halogen, as at a kink": {"50 to 650 °C": "no growth of NiSi, with solid SiO2 favoured"}}, "one_simulated_cycle": {"about": "Cycle 100 of rev-vdW-DF2's simulation at 400 °C, on each nm². Only the largest amounts are given.", "doses": [{"dose": "Ni(acac)2", "gases_given_off_less_taken_up": {}, "left_after_its_purge": {"Si*": 15, "O*": 10}, "change_in_solids": {}}, {"dose": "SiH2Cl2", "gases_given_off_less_taken_up": {"SiH2Cl2(g)": -0.014, "H2(g)": 0.013, "SiCl2(g)": 0.012}, "left_after_its_purge": {"Si*": 15, "O*": 10}, "change_in_solids": {}}]}, "simulated_window_up_to_400_°C": {"rev-vdW-DF2": "none", "r²SCAN+rVV10": "none", "optB88-vdW": "none", "RPBE": "none", "agreement": "No functional has one.", "rev-vdW-DF2, if every adsorbate crowds every other": "none", "rev-vdW-DF2, if a metal atom can join or leave the film with one halogen, as at a kink": "none"}}